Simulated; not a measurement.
{"material": "amorphous SiO₂/largely crystalline HfO₂ with an oxide layer of 75% Ti and 25% Yb", "family": "dipole layers between amorphous silica and largely crystalline hafnia", "design": {"dopant": "Ti", "codopant": "Yb", "share": 25}, "added_cations_1e14_per_cm2": {"Ti": 5.44, "Yb": 1.81}, "method": "Learned potentials made this structure. NEP89 quenched the two films, and PET-MAD relaxed them, and then, with every mass set to 25 u, melted the middle of the stack at 5000 K, held it at 3200 K for 4.5 ps, cooled it to 1400 K in 9 ps and then to 100 K, and relaxed it. r²SCAN in VASP at 420 eV (PAW, Γ point, dipole correction) then relaxed it for up to 12 steps, towards 0.12 eV/Å. Atoms tagged 0 stayed where the potentials put them, and those tagged 2 moved as one body. A threshold shift is the vacuum step of a blank, which is the same stack with a layer of HfO₂, less this stack's. The learned potential is poor for open 4f shells, so it melted Lu in place of Yb, and only the DFT relaxation tells the two apart. There Yb is trivalent, with its 4f electrons held in the core, so their levels are left out of the gap. Our DFT code has no PAW file of Eu, Gd or Yb with 4f in the core, so VASP calculated these cells. The undoped ones are our DFT code's.", "check_against_measurements": "This method missed its check: for six elements, differences between mean shifts were 0.32 V off, where 0.25 was allowed and predicting no change gives 0.44. That supports a large change's direction, and not its size. The other quantities are unchecked. Measured with Ti alone, in other stacks: about +0.25 V for 1 nm of its oxide (Maeng et al., Applied Physics Letters 96, 082905, 2010). No measured shift was compared for Yb.", "limits": "There is no silicon channel, gate metal or fixed charge, and the layer was put at the interface by hand. The potentials have no explicit long-range electrostatics. PET-MAD's energies favour large dipoles more than r²SCAN's do, so it probably exaggerates differences between layers. The slab's free faces can set its gap. The melt's height is fixed by an assumed volume for each oxide, which the added thickness mostly repeats.", "note": "This is one small glass. Its step scatters from glass to glass by 0.6 to 1.2 V, depending on the layer, so only the mean of many is a prediction. A state's shares are of its weight inside VASP's PAW spheres, and another division would give other shares.", "zero_of_the_shifts": "The blank only adds HfO₂ to HfO₂, which should shift nothing, yet its vacuum step lies 0.26 ± 0.05 V from that of the stack with no layer, for an unknown cause. So the zero of these shifts is unsure by about that much, and those from the blank were mostly more negative than the measured ones. This layer's mean shift is negative from the blank and positive from the stack with no layer, so the calculation doesn't show which way it moves a threshold.", "threshold_shift_of_all_cells_V": {"mean": -0.087, "standard_error": 0.07, "cells": 126, "mean_from_the_stack_with_no_layer": 0.182}, "r2SCAN": {"vacuum_step_hafnia_less_silica_eV": -2.276, "slab_gap_eV": 3.134, "highest_filled_state_shares": {"Si": 0.01, "O": 0.96, "Hf": 0.01, "Yb": 0.02, "Ti": 0.01}, "lowest_empty_state_shares": {"Si": 0.01, "O": 0.08, "Hf": 0.0, "Yb": 0.01, "Ti": 0.91}, "threshold_shift_V": 0.732, "largest_force_left_eV_per_angstrom": 0.104, "dopants": {"Ti": {"effective_coordination_number": 4.08, "oxygen_bond_angstrom": 1.853, "share_of_its_oxygens_on_Si": 0.5, "share_of_its_oxygens_on_Hf": 0.2}, "Yb": {"effective_coordination_number": 5.26, "oxygen_bond_angstrom": 2.221, "share_of_its_oxygens_on_Si": 0.7, "share_of_its_oxygens_on_Hf": 0.1}}, "Si_O_Si_bridges": 38, "oxygens_on_one_Si": 20, "O_O_bonds": 0}, "structure_from_the_learned_potentials": {"cell_angstrom": [10.5, 10.5, 29.0], "elements": "Si O Si Si Si O O O O Si O O Si O O O O O Si O O Si O O Si Si O Si O Si O O O O Si O O Si O Si O O O Si Si O Si Si Si O Si O O O Si O O O O O O O O Si O O O O O Si O O Hf O Hf O O O O O O Hf O O O Hf Hf O Hf O O Hf Hf Hf O O Hf O Hf O O Hf Hf Hf O Hf O O O Hf O O Hf Hf Hf O O O O O O Hf O O Hf O O O O O O O O O O Hf O O Hf Hf O O O O O O Yb O O O Ti Ti O O O Ti O Yb Ti O Ti O O O O Ti O", "tags": "00001001110001000001110011011001110110111000011011000011100110111100100022121212221221212222211121112112212222112212212112211122222111111211111111111111111111111111111", "positions_angstrom": [[8.664, 9.329, 6.338], [10.185, 8.838, 6.277], [7.684, 6.596, 6.191], [7.259, 2.282, 8.617], [9.419, 7.63, 11.147], [2.057, 10.131, 6.259], [5.978, 1.662, 7.824], [3.522, 5.299, 20.189], [1.076, 0.918, 12.673], [2.825, 2.394, 9.175], [9.453, 3.037, 5.345], [3.985, 9.291, 7.735], [4.941, 5.082, 6.365], [9.387, 8.68, 12.416], [10.035, 4.465, 7.594], [1.264, 8.725, 8.323], [8.048, 9.364, 7.858], [1.68, 3.224, 8.391], [7.469, 8.053, 8.658], [3.544, 0.072, 12.339], [3.208, 7.755, 9.736], [2.16, 0.589, 11.56], [6.226, 5.941, 5.848], [8.746, 0.332, 5.728], [5.268, 4.42, 9.325], [4.18, 3.783, 15.333], [8.416, 2.32, 7.502], [7.218, 1.463, 11.6], [4.177, 3.21, 9.407], [5.539, 1.998, 6.278], [4.389, 0.881, 6.007], [2.318, 10.186, 18.03], [0.452, 7.641, 10.529], [7.511, 1.435, 9.99], [3.386, 0.126, 7.049], [2.382, 1.892, 10.651], [0.585, 4.959, 10.025], [2.026, 5.938, 6.212], [9.274, 6.148, 11.784], [4.922, 9.828, 11.77], [6.764, 3.761, 9.11], [6.88, 1.986, 5.355], [7.811, 8.13, 5.59], [4.512, 8.522, 9.036], [0.859, 4.606, 8.508], [10.011, 2.898, 14.809], [0.134, 0.423, 16.018], [1.22, 8.806, 6.702], [7.765, 7.441, 16.216], [5.09, 5.394, 10.565], [9.922, 4.499, 5.965], [8.8, 5.603, 5.569], [1.813, 5.718, 7.813], [5.887, 7.891, 8.517], [6.424, 3.866, 13.327], [6.509, 2.86, 12.047], [6.222, 0.233, 12.064], [4.932, 5.23, 7.968], [3.539, 5.602, 5.746], [1.783, 9.82, 10.636], [0.189, 9.374, 16.528], [0.9, 5.006, 5.448], [4.94, 9.598, 10.18], [1.685, 8.436, 9.821], [8.2, 8.019, 10.12], [6.544, 5.473, 12.97], [4.967, 3.49, 6.054], [1.839, 7.519, 5.959], [7.679, 5.81, 16.138], [8.409, 1.913, 5.931], [7.998, 6.759, 7.806], [3.024, 1.074, 8.292], [6.409, 5.298, 22.13], [7.52, 3.548, 21.839], [3.145, 0.038, 19.832], [10.242, 0.045, 21.642], [5.347, 3.702, 18.765], [7.851, 1.799, 23.653], [3.386, 6.915, 14.274], [5.042, 1.795, 23.605], [10.241, 3.541, 21.637], [3.744, 0.045, 23.228], [1.931, 8.822, 20.114], [2.272, 0.044, 21.836], [7.522, 0.05, 21.84], [0.92, 8.61, 18.285], [1.157, 1.795, 22.119], [2.42, 7.088, 18.204], [1.159, 8.795, 22.121], [2.6, 8.796, 23.651], [2.6, 1.798, 23.644], [8.997, 3.545, 23.226], [1.159, 5.294, 22.12], [9.516, 3.91, 19.645], [4.098, 1.526, 18.749], [6.382, 8.24, 16.108], [6.41, 8.799, 22.128], [10.009, 4.06, 17.618], [8.748, 7.35, 19.659], [8.075, 5.37, 19.597], [4.993, 0.048, 21.645], [3.818, 7.126, 19.635], [1.225, 5.393, 17.863], [8.996, 0.047, 23.228], [7.853, 5.296, 23.655], [3.394, 3.391, 19.607], [10.294, 1.796, 23.598], [5.043, 5.297, 23.604], [2.271, 7.045, 21.837], [6.406, 1.798, 22.129], [7.219, 8.768, 20.037], [3.581, 9.68, 15.247], [3.745, 7.044, 23.229], [3.742, 3.545, 23.228], [8.467, 0.24, 19.838], [10.24, 7.044, 21.638], [5.043, 8.795, 23.601], [1.321, 8.555, 13.797], [2.6, 5.295, 23.65], [9.365, 1.958, 19.654], [2.071, 1.798, 20.163], [8.999, 7.046, 23.229], [7.853, 8.802, 23.655], [6.674, 1.561, 20.05], [3.385, 0.674, 16.577], [4.952, 4.905, 16.204], [4.992, 7.046, 21.645], [10.295, 5.293, 23.594], [4.992, 3.545, 21.646], [2.272, 3.547, 21.833], [10.295, 8.79, 23.597], [4.39, 2.344, 16.032], [10.344, 6.886, 18.502], [5.274, 0.054, 17.166], [2.29, 5.467, 12.376], [6.188, 8.96, 18.035], [9.797, 9.201, 19.419], [7.521, 7.049, 21.845], [6.078, 1.747, 18.154], [6.249, 5.053, 17.627], [2.508, 3.908, 17.978], [7.492, 0.111, 18.129], [4.857, 3.799, 13.818], [1.123, 6.193, 16.041], [2.641, 4.164, 15.013], [7.642, 3.666, 14.365], [4.482, 6.066, 12.386], [0.152, 5.543, 13.749], [0.005, 3.4, 12.181], [8.612, 1.331, 12.392], [9.077, 2.999, 16.356], [10.126, 1.957, 13.185], [1.56, 1.116, 15.855], [8.049, 7.794, 17.796], [7.357, 3.149, 17.225], [10.077, 8.893, 14.076], [0.731, 4.923, 19.926], [8.528, 5.638, 13.951], [3.19, 8.677, 13.897], [9.581, 1.344, 16.862], [1.85, 5.713, 14.481], [8.833, 7.717, 14.98], [9.901, 0.171, 14.53], [5.487, 6.756, 18.512], [4.684, 8.386, 12.543], [0.55, 5.094, 11.854], [4.57, 9.08, 19.368]]}, "structure_after_r2SCAN": {"cell_angstrom": [10.5, 10.5, 29.0], "elements": "Si O Si Si Si O O O O Si O O Si O O O O O Si O O Si O O Si Si O Si O Si O O O O Si O O Si O Si O O O Si Si O Si Si Si O Si O O O Si O O O O O O O O Si O O O O O Si O O Hf O Hf O O O O O O Hf O O O Hf Hf O Hf O O Hf Hf Hf O O Hf O Hf O O Hf Hf Hf O Hf O O O Hf O O Hf Hf Hf O O O O O O Hf O O Hf O O O O O O O O O O Hf O O Hf Hf O O O O O O Yb O O O Ti Ti O O O Ti O Yb Ti O Ti O O O O Ti O", "tags": "00001001110001000001110011011001110110111000011011000011100110111100100022121212221221212222211121112112212222112212212112211122222111111211111111111111111111111111111", "positions_angstrom": [[8.664, 9.329, 6.338], [10.185, 8.838, 6.277], [7.684, 6.596, 6.191], [7.259, 2.282, 8.617], [9.449, 7.639, 11.129], [2.057, 10.131, 6.259], [5.978, 1.662, 7.824], [3.732, 5.325, 20.165], [1.157, 0.901, 12.694], [2.834, 2.399, 9.166], [9.453, 3.037, 5.345], [3.985, 9.291, 7.735], [4.941, 5.082, 6.365], [9.43, 8.738, 12.362], [10.035, 4.465, 7.594], [1.264, 8.725, 8.323], [8.048, 9.364, 7.858], [1.68, 3.224, 8.391], [7.469, 8.053, 8.658], [3.619, 0.076, 12.308], [3.221, 7.759, 9.748], [2.222, 0.591, 11.55], [6.226, 5.941, 5.848], [8.746, 0.332, 5.728], [5.277, 4.415, 9.315], [4.289, 3.805, 15.317], [8.416, 2.32, 7.502], [7.303, 1.436, 11.582], [4.194, 3.203, 9.396], [5.539, 1.998, 6.278], [4.389, 0.881, 6.007], [2.514, 10.203, 17.969], [0.482, 7.641, 10.526], [7.553, 1.421, 9.97], [3.386, 0.126, 7.049], [2.408, 1.9, 10.65], [0.599, 4.977, 10.026], [2.026, 5.938, 6.212], [9.331, 6.178, 11.817], [4.996, 9.835, 11.738], [6.774, 3.76, 9.113], [6.88, 1.986, 5.355], [7.811, 8.13, 5.59], [4.512, 8.522, 9.036], [0.859, 4.606, 8.508], [10.128, 2.922, 14.801], [0.265, 0.445, 16.001], [1.22, 8.806, 6.702], [7.908, 7.474, 16.18], [5.111, 5.385, 10.562], [9.922, 4.499, 5.965], [8.8, 5.603, 5.569], [1.813, 5.718, 7.813], [5.887, 7.891, 8.517], [6.518, 3.854, 13.291], [6.588, 2.826, 12.037], [6.315, 0.202, 12.051], [4.932, 5.23, 7.968], [3.539, 5.602, 5.746], [1.816, 9.825, 10.641], [0.34, 9.409, 16.532], [0.9, 5.006, 5.448], [4.965, 9.624, 10.151], [1.704, 8.447, 9.816], [8.212, 7.998, 10.119], [6.644, 5.457, 12.921], [4.967, 3.49, 6.054], [1.839, 7.519, 5.959], [7.81, 5.842, 16.108], [8.409, 1.913, 5.931], [7.998, 6.759, 7.806], [3.024, 1.074, 8.292], [6.678, 5.34, 22.05], [7.79, 3.59, 21.76], [3.331, 0.079, 19.755], [10.511, 0.088, 21.562], [5.51, 3.727, 18.703], [8.12, 1.841, 23.574], [3.514, 6.927, 14.267], [5.311, 1.838, 23.526], [10.51, 3.583, 21.558], [4.013, 0.087, 23.149], [2.087, 8.887, 20.056], [2.541, 0.087, 21.757], [7.791, 0.092, 21.76], [1.102, 8.637, 18.248], [1.426, 1.837, 22.039], [2.591, 7.108, 18.208], [1.428, 8.838, 22.042], [2.869, 8.838, 23.572], [2.869, 1.84, 23.565], [9.266, 3.588, 23.147], [1.428, 5.336, 22.04], [9.718, 3.944, 19.625], [4.291, 1.568, 18.755], [6.526, 8.279, 16.075], [6.679, 8.842, 22.048], [10.188, 4.109, 17.609], [8.939, 7.395, 19.593], [8.286, 5.411, 19.601], [5.262, 0.09, 21.566], [4.019, 7.14, 19.597], [1.404, 5.434, 17.83], [9.265, 0.09, 23.149], [8.122, 5.339, 23.576], [3.566, 3.435, 19.552], [10.563, 1.838, 23.518], [5.312, 5.339, 23.525], [2.54, 7.088, 21.758], [6.675, 1.841, 22.049], [7.399, 8.821, 19.977], [3.7, 9.71, 15.17], [4.014, 7.087, 23.15], [4.012, 3.588, 23.149], [8.649, 0.281, 19.741], [10.508, 7.086, 21.558], [5.312, 8.837, 23.522], [1.407, 8.538, 13.725], [2.869, 5.337, 23.571], [9.546, 2.002, 19.613], [2.235, 1.837, 20.09], [9.268, 7.088, 23.15], [8.122, 8.844, 23.576], [6.889, 1.605, 19.98], [3.527, 0.677, 16.494], [5.086, 4.927, 16.169], [5.261, 7.088, 21.565], [10.564, 5.336, 23.515], [5.261, 3.588, 21.566], [2.541, 3.589, 21.754], [10.564, 8.833, 23.518], [4.515, 2.365, 16.012], [10.518, 6.922, 18.458], [5.396, 0.076, 17.145], [2.378, 5.509, 12.366], [6.339, 9.0, 17.994], [9.965, 9.238, 19.353], [7.79, 7.091, 21.765], [6.232, 1.775, 18.102], [6.394, 5.068, 17.566], [2.698, 3.957, 17.924], [7.636, 0.14, 18.059], [4.952, 3.812, 13.795], [1.286, 6.28, 16.033], [2.75, 4.194, 15.004], [7.735, 3.671, 14.328], [4.592, 6.069, 12.389], [0.242, 5.548, 13.755], [0.106, 3.408, 12.178], [8.708, 1.308, 12.357], [9.241, 3.031, 16.369], [10.21, 1.962, 13.17], [1.696, 1.128, 15.812], [8.207, 7.83, 17.751], [7.509, 3.185, 17.2], [10.156, 8.927, 14.004], [0.952, 4.96, 19.865], [8.616, 5.633, 13.927], [3.275, 8.676, 13.842], [9.745, 1.37, 16.882], [1.958, 5.746, 14.462], [8.958, 7.734, 14.932], [9.986, 0.192, 14.539], [5.664, 6.772, 18.466], [4.773, 8.388, 12.503], [0.634, 5.121, 11.858], [4.736, 9.094, 19.336]]}, "run_times": ["melt and quench of 2 cells with the learned potential PET-MAD, 64 runs (167 atoms): 2,597 to 5,814 s each on 4 vCPUs (AMD EPYC, Intel Xeon).", "r²SCAN relaxation in VASP, 128 runs (167 atoms): 1,083 to 16,173 s each on 16 vCPUs (AMD EPYC, Intel Xeon).", "HSE06 single point in VASP, 4 runs (167 atoms): 1,856 to 2,210 s each on 16 vCPUs (AMD EPYC, Intel Xeon)."]}